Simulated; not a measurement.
{"formula": "Y2Rh3Ge5", "space_group": "Ibam", "property": "surface energy and work function", "of": {"face": "(0 1 0)", "termination": "Ge, with Rh at 1.63 Å beneath it as cut"}, "method": {"name": "r²SCAN on a slab", "program": "dft", "known_error": "In our r²SCAN tests, work functions were 0.2 eV too low on average and up to 0.7 (37 faces of 16 crystals), and five elements' mean surface energies within 21% of measurement; compounds' are untested."}, "notes": ["The surface stress is rough: in our test on one face of a metal, it went from 0.8 to 1.9 N/m with the mesh and the thickness.", "The cut isn't flat, but goes round some atoms.", "The cut breaks 20.1 Y–Ge (3.24 to 3.27 Å), 13.4 Ge–Ge (2.65 Å), 6.7 Rh–Ge (2.62 Å) and 6.7 Y–Rh (3.12 Å) bonds per nm², for the two new faces together.", "The slab is bare and stoichiometric. A learned potential (PET-OMat) chose its cut and starting positions, from which r²SCAN relaxed it. A reconstruction may have been missed, and no other thickness was tried."], "caution": "Some of these results are doubtful; see the notes after them.", "values": {"surface_energy_J_per_m2": 1.22, "work_function_eV": 4.12, "tensile_surface_stress_averaged_over_directions_N_per_m": 1.2, "outer_atoms_move_out_from_slab_middle_A": {"Ge": -0.31}}, "structure": {"cell": {"a": 10.056, "b": 11.852, "c": 5.95}, "sites": [["Y", "8j", 0.2289, 0.3657, 0], ["Rh", "4a", 0, 0, 0.25], ["Rh", "8j", 0.1069, 0.6419, 0], ["Ge", "4b", 0.5, 0, 0.25], ["Ge", "8g", 0, 0.2207, 0.25], ["Ge", "8j", 0.1629, 0.098, 0]], "relaxed_in": "r²SCAN", "starting_structure": "a calculated one from the Materials Project", "slab": {"atoms": 40, "thickness_A": 11.9, "surface_cell": {"a": 5.95, "b": 10.06, "gamma": 90.0}}}, "ground_state": {"method": "r²SCAN", "program": "dft", "energy_above_hull_meV_per_atom": 0, "magnetic_order": "ferromagnetic", "kind_of_order_is_decided_in_this_method": false}, "notes_on_the_results": {"notes": ["The slab loses the crystal's weak moments, of up to 0.11 μB, so its energy is counted from the crystal without them. A run can lose moments even where they would lower its energy, so a slab with moments may be lower.", "The remaining notes are on the crystal's structure and ground state.", "The crystal's relaxation began in space group C2/c with 20 atoms in the primitive cell, and ended within 0.03 Å of the higher symmetry of space group Ibam.", "The magnetic order is undecided, since the lowest states are too close to rank with confidence. DFT often gives a metal weak moments that the real one lacks, so this one's may not be real."]}, "run_times": {"this_property": ["The learned potential PET-OMat, first guess at the structure, which DFT may not use (20 atoms): 12 s on 4 vCPUs (AMD EPYC).", "The learned potential PET-OMat, screening and relaxations of candidate slabs, 3 runs (at most 96 atoms): from 77 s (1 face) to 5.1 min (12 faces) on 16 vCPUs, summing to 8.5 min.", "r²SCAN relaxation in a fixed cell, 9 runs (spin-polarised, cell with vacuum): from 2.9 min (40 atoms, 28 k-points, 5 steps) to 34 min (80 atoms, 20 k-points, 10 steps) on 16 vCPUs (Intel Xeon), summing to 1.8 h.", "r²SCAN single point, 13 runs: from 67 s (40 atoms, 60 k-points, cell with vacuum) to 42 min (80 atoms, 35 k-points, spin-polarised, cell with vacuum) on 16 vCPUs (Intel Xeon), summing to 94 min.", "Together these used 57 vCPU-hours.", "These runs were for 5 cuts of its faces together."]}}